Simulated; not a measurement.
{"formula": "ZrCr2", "space_group": "Fd-3m", "property": "the elastic constants, and the bulk, shear and Young's moduli", "method": {"name": "small strains, starting from the crystal as relaxed in revPBE+D3", "program": "our DFT code", "run_in": "revPBE+D3", "as_run": ["Our DFT code strained the relaxed crystal, in revPBE+D3."], "in_general": "The cell is strained slightly along each independent direction, its atoms are relaxed, and the elastic constants are read from the stresses, in the ground state's own method and magnetic order. The moduli are Hill's means for a dense polycrystal at 0 K. They say how a perfect crystal gives at first, and nothing of when it yields or breaks. Our DFT code, VASP or ABINIT gives the forces and stresses, and our own scripts fit the constants to them. Outside our DFT code they also relax the atoms, and they correct VASP's stress for its cutoff."}, "notes": ["Our DFT code strained the relaxed crystal, in revPBE+D3."], "structure": {"origin_choice": 2, "cell": {"a": 7.034}, "sites": [["Zr", "8a", 0.125, 0.125, 0.125], ["Cr", "16d", 0.5, 0.5, 0.5]], "relaxed_in": "revPBE+D3", "starting_structure": "a measured one from the Crystallography Open Database"}, "values": {"bulk_modulus_in_GPa": 194, "shear_modulus_in_GPa": 60, "Young's_modulus_in_GPa": 163}, "notes_on_the_results": {"notes": ["Elastic constants in GPa (atoms relaxed under strains of about 2%): C₁₁ = 267, C₁₂ = 157, C₄₄ = 63.0.", "A polycrystal, by Hill's mean: bulk modulus 194 GPa, shear modulus 59.8 GPa, Young's modulus 163 GPa, Poisson's ratio 0.36."]}, "run_times": {"this_calculation": ["Our DFT code, revPBE+D3 relaxation in a fixed cell for the elastic constants, 2 runs (6 atoms, 14×14×14 k-mesh, 3 steps): 16 to 20 s each on 16 vCPUs (AMD EPYC)."]}}